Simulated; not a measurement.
{"formula": "La2AuZn3", "space_group": "Fmmm", "property": "relaxed structure and formation energy", "method": {"name": "r²SCAN", "program": "our DFT code", "known_error": "On alloys and other crystals with few anions or none in our tests, it missed measured formation enthalpies by 0.05 eV per atom and volumes by 1.5% on average. Its competing phases and elements may have used any of our builds. Put on one zero, their energies agreed within 0.13 meV per atom in nine of ten, but about one magnetic run in fifty ended in another state."}, "notes": ["A learned potential took the relaxation's first steps, and DFT finished it. No distortion of lower symmetry was looked for, except any that an order of spins or orbitals brings, so the crystal may be unstable against one.", "The values with spin–orbit coupling rest on a further run, with no atom moved. All the others leave it out. In our tests on six compounds, our DFT code and VASP differed by 0.01 eV per atom on average in the coupling's effect on the formation energy.", "The hull is built from a list of measured and predicted phases of these elements, in the same method. Most of those were relaxed by a learned potential and then loosely by DFT, which in a few left the potential's cell as it was.", "In our tests the cohesive energies of 22 transition metals missed by 0.4 eV per atom on average, and a compound carries its elements' errors in proportion.", "The states at the Fermi level are averaged over about 0.1 eV.", "A label such as La1 counts that element's sites, in the structure's order.", "The formation energy is relative to double hcp La, fcc Au and hcp Zn.", "Our list of phases has no other structure of this formula, so none was compared."], "structure": {"cell": {"a": 7.483, "b": 9.215, "c": 15.991}, "sites": [["La", "8f", 0.25, 0.25, 0.25], ["La", "8g", 0.2397, 0, 0], ["Au", "8i", 0, 0, 0.1685], ["Zn", "8i", 0, 0, 0.3373], ["Zn", "16m", 0, 0.2446, 0.4185]], "relaxed_in": "r²SCAN", "before_relaxation": {"source": "a calculated one from the Alexandria database", "space_group": "Fmmm", "cell": {"a": 7.354, "b": 9.34, "c": 16.184}, "sites": [["La", "8f", 0.25, 0.25, 0.25], ["La", "8g", 0.2394, 0, 0], ["Au", "8i", 0, 0, 0.1681], ["Zn", "8i", 0, 0, 0.3373], ["Zn", "16m", 0, 0.2446, 0.418]]}}, "values": {"formation_energy_eV_per_atom": -0.546, "energy_above_hull_meV_per_atom": 16, "cohesive_energy_eV_per_atom": 3.16, "band_gap_eV": 0.0, "states_at_fermi_level_per_eV_per_atom": 0.76, "unenhanced_sommerfeld_coefficient_mJ_per_K2_per_mol_of_atoms": 1.78, "density_g_per_cm3": 8.08, "volume_Å3_per_atom": 22.97, "magnetic_order": "none", "list_of_orders": [{"order": "parallel spins", "energy_meV_per_magnetic_atom": -2.1}, {"order": "no moments", "energy_meV_per_magnetic_atom": 0}], "formation_energy_with_spin_orbit_eV_per_atom": -0.559, "band_gap_with_spin_orbit_eV": 0.0, "states_at_fermi_level_with_spin_orbit_per_eV_per_atom": 0.77, "dimensions_of_bonding": 3, "is_polar": false, "nearest_neighbours_Å": {"Zn–Zn": 2.6, "Au–Zn": 2.7, "La–Zn": 3.23, "La–Au": 3.24}, "neighbours": {"La1": "4 Au at 3.24 Å, 8 Zn at 3.28 Å and 2 La at 3.74 Å", "La2": "10 Zn (4 at 3.23 and 6 at 3.25 Å), 2 Au at 3.24 Å and 2 La at 3.59 and 3.90 Å", "Au": "3 Zn (1 at 2.70 and 2 at 2.73 Å) and 6 La at 3.24 Å", "Zn1": "2 Zn at 2.60 Å, 1 Au at 2.70 Å and 6 La (2 at 3.25 and 4 at 3.28 Å)", "Zn2": "2 Zn at 2.60 and 2.61 Å, 1 Au at 2.73 Å and 6 La (2 at 3.23, 2 at 3.25 and 2 at 3.28 Å)"}, "lowest_mixture_of_other_formulas": [{"formula": "LaZn2", "space_group": "Imma", "share_of_atoms": 0.5, "formation_energy_eV_per_atom": -0.4, "structure_is_from": "the Materials Project"}, {"formula": "LaAuZn", "space_group": "Pnma", "share_of_atoms": 0.5, "formation_energy_eV_per_atom": -0.725, "structure_is_by_analogy": true}], "energy_above_that_mixture_meV_per_atom": 16}, "notes_on_the_results": {"notes": ["The relaxed crystal is itself among the listed phases, one from Alexandria.", "This is the lowest state found from eight collinear starts. The list's distances and energies, per magnetic atom, are from rougher runs with fewer k-points, on the structure relaxed from parallel spins. The differences below zero are too small for those runs to tell, and the lowest had no final run. The atoms that count as magnetic here are half of the La."]}, "run_times": {"relaxation_and_ground_state": ["The learned potential PET-MAD, first guess at the structure, which DFT may not use (12 atoms): 13 s on 4 vCPUs (Intel Xeon).", "Our DFT code, r²SCAN single point, 14 runs: from 21 s (12 atoms, 32 k-points, spin-polarised) to 4.4 min (24 atoms, 64 k-points, spin-polarised, light settings) on 4 vCPUs, summing to 24 min.", "Our DFT code, r²SCAN single point (12 atoms, 320 k-points, spin-polarised): 89 s on 16 vCPUs (Intel Xeon).", "Our DFT code, r²SCAN relaxation (12 atoms, 147 k-points, 6 steps): 51 s on 4 vCPUs (Intel Xeon Platinum 8259CL).", "Our DFT code, r²SCAN single point with band energies (12 atoms, 189 k-points, bands at 137 k-points): 35 s on 4 vCPUs (AMD EPYC 9R45).", "Our DFT code, r²SCAN single point with density of states (12 atoms, 75 k-points, 600-point k-mesh for the density of states): 18 s on 4 vCPUs (Intel Xeon 6975P-C).", "Our DFT code, r²SCAN+SOC single point with density of states (12 atoms, 75 k-points, 600-point k-mesh for the density of states): 38 s on 16 vCPUs (AMD EPYC).", "Together these used 2.3 vCPU-hours."]}}